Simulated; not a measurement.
{"formula": "Cs4CuGe2O7", "space_group": "P-1", "property": "electric field gradients and quadrupole couplings", "method": {"name": "r²SCAN+U (U = 3 eV on Cu)", "program": "dft", "known_error": "In our tests on 74 crystals, none a known magnet or with a U, 83 quadrupole couplings lay typically 10% from the measured ones, but small ones can be far off, and in four salts with nearly degenerate d orbitals Fe's Mössbauer splittings were mostly 1.6 to 3 times too large."}, "notes": ["The gradients are for atoms at rest. Vzz is the tensor's principal value of largest size. A coupling is the size of eQVzz/h, for the isotope's tabulated quadrupole moment Q (Stone, IAEA, INDC(NDS)-0833, 2021). A site's number counts its element's sites in the structure's order.", "The gradients are those of the magnetic state, whose order, uneven filling of the orbitals or slight distortion can give a site a gradient or an asymmetry that the structure's symmetry forbids. Where it makes a site's atoms differ, the largest is given. An NQR line leaves out the hyperfine field of that order, which would split it.", "The remaining notes are on the crystal's structure and ground state.", "In our tests on ten oxides and oxychlorides of divalent Cu, the gap in r²SCAN with a U missed measured ones by 0.4 eV on average, and was from 1.0 too narrow to 0.4 too wide.", "r²SCAN+U can choose the wrong magnetic order, or give one to a crystal that really has none."], "caution": "Some of these results are doubtful; see the notes after them.", "structure": {"cell": {"a": 6.6, "b": 7.636, "c": 7.675, "alpha": 115.5, "beta": 108.56, "gamma": 99.89}, "sites": [["Cs", "2i", 0.1801, 0.7726, 0.4081], ["Cs", "2i", 0.4504, 0.7288, 0.9595], ["Cu", "1a", 0, 0, 0], ["Ge", "2i", 0.2757, 0.2706, 0.4162], ["O", "1h", 0.5, 0.5, 0.5], ["O", "2i", 0.0091, 0.2505, 0.2426], ["O", "2i", 0.2958, 0.2619, 0.6408], ["O", "2i", 0.3, 0.0547, 0.217]], "relaxed_in": "r²SCAN+U (U = 3 eV on Cu)", "starting_structure": "a calculated one from the Open Quantum Materials Database"}, "values": {"sites": {"Cs1": {"Vzz_1e21_V_per_m2": 11.2, "asymmetry": 0.08, "isotope": "133Cs", "quadrupole_coupling_size_MHz": 0.928, "highest_NQR_line_MHz": 0.199}, "Cs2": {"Vzz_1e21_V_per_m2": 8.94, "asymmetry": 0.51, "isotope": "133Cs", "quadrupole_coupling_size_MHz": 0.742, "highest_NQR_line_MHz": 0.155}, "Cu": {"Vzz_1e21_V_per_m2": -5.63, "asymmetry": 0.27, "Vzz_axis": "at 90° to its shortest bond (to O)", "isotope": "63Cu", "quadrupole_coupling_size_MHz": 29.9, "highest_NQR_line_MHz": 15.1}, "Ge": {"Vzz_1e21_V_per_m2": -10.3, "asymmetry": 0.6, "isotope": "73Ge", "quadrupole_coupling_size_MHz": 49.0, "highest_NQR_line_MHz": 7.93}, "O1": {"Vzz_1e21_V_per_m2": 13.3, "asymmetry": 0.18, "isotope": "17O", "quadrupole_coupling_size_MHz": 8.23, "highest_NQR_line_MHz": 2.45}, "O2": {"Vzz_1e21_V_per_m2": -6.5, "asymmetry": 0.96, "isotope": "17O", "quadrupole_coupling_size_MHz": 4.03, "highest_NQR_line_MHz": 1.07}, "O3": {"Vzz_1e21_V_per_m2": 9.87, "asymmetry": 0.14, "isotope": "17O", "quadrupole_coupling_size_MHz": 6.11, "highest_NQR_line_MHz": 1.83}, "O4": {"Vzz_1e21_V_per_m2": -6.82, "asymmetry": 0.75, "isotope": "17O", "quadrupole_coupling_size_MHz": 4.22, "highest_NQR_line_MHz": 1.16}}}, "ground_state": {"method": "r²SCAN+U", "program": "dft", "energy_above_hull_meV_per_atom": 8, "magnetic_order": "antiferromagnetic", "kind_of_order_is_decided_in_this_method": false}, "notes_on_the_results": {"notes": ["By Löwdin's projections, Cu's d orbitals hold 9.33 electrons, and dxy + dx²−y² − (dxz + dyz)/2 − dz² is −0.55, with z along the axis of Vzz. These counts move charge from anions to cations, so they compare only between sites with like neighbours, and to about 0.03 electron. A positive imbalance makes Vzz more positive, but uneven p orbitals, which aren't counted, often outweigh it.", "Where the asymmetry is near 1, Vzz's sign and axis say little.", "The remaining notes are on the crystal's structure and ground state.", "The magnetic order is undecided, since the lowest states are too close to rank with confidence.", "The gap depends on the order: in r²SCAN+U and on the same k-points, another state, with a net moment of 1.0 μB per formula unit, has a gap that is 0.11 eV narrower.", "The electrons with a U may settle in several states, and this is the lowest that a search found in this cell."]}, "run_times": {"this_property": ["r²SCAN+U single point with electric field gradients (28 atoms, 80 k-points, spin-polarised): 52 s on 16 vCPUs (Intel Xeon).", "r²SCAN+U single point (28 atoms, 80 k-points, spin-polarised): 84 s on 16 vCPUs (Intel Xeon).", "Together these used 36 vCPU-minutes."]}}